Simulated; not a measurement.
{"formula": "CeB6", "space_group": "Pm-3m", "property": "a calculation that gave no result", "of": "the elastic constants, and the bulk, shear and Young's moduli, in a hybrid", "method": {"name": "small strains in a hybrid, starting from the crystal as relaxed in r²SCANh", "program": "dft", "in_general": "The crystal is strained slightly along each independent direction, in the hybrid that relaxed it and its own magnetic order. Each cell's atoms are relaxed on a coarse k-mesh, and r²SCAN's change of stress on a fine one corrects for that, except in a magnetic or correlated insulator, or where a strain nearly closes r²SCAN's gap. The moduli are Hill's means at 0 K. The DFT code relaxes the crystal and each strained cell's atoms, and gives the stresses. Our own scripts combine them and fit the constants."}, "notes": ["Its times may leave out other runs that it had begun."], "structure": {"cell": {"a": 4.132}, "sites": [["Ce", "1a", 0, 0, 0], ["B", "6f", 0.1998, 0.5, 0.5]], "relaxed_in": "r²SCANh", "starting_structure": "a measured one from the Crystallography Open Database"}, "notes_on_the_results": {"notes": ["The electrons did not reach self-consistency."]}, "run_times": {"this_calculation": ["r²SCAN relaxation in a fixed cell for the elastic constants, 7 runs (7 atoms, 16×16×16 k-mesh, spin-polarised): from 2.6 min (3 steps) to 5.5 min (5 steps) on 16 vCPUs (AMD EPYC), summing to 27 min.", "r²SCANh relaxation in a fixed cell for the elastic constants, 2 runs (7 atoms, 216 k-points, spin-polarised, 3 steps): 97 s to 4.0 min each on 16 vCPUs (AMD EPYC).", "r²SCANh relaxation in a fixed cell for the elastic constants, with its SCF unconverged, 2 runs (7 atoms, 216 k-points, spin-polarised): 58 to 68 s each on 16 vCPUs.", "Together these used 9.4 vCPU-hours."]}}